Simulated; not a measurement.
{"formula": "EuZn2Si2", "space_group": "I4/mmm", "property": "optical response and colour of a metal", "method": {"name": "r²SCAN", "program": "dft", "known_error": "In our tests on 21 metals, its reflectance near 633 nm missed the measured one by 4 percentage points in the median, but by 19 to 28 in copper, TiN and AuAl₂, and in an earlier test by 38 in VN."}, "notes": ["The spectrum is that of independent particles, without local fields or spin–orbit coupling. The free electrons' damping isn't calculated, but taken as 0.1 eV. The transitions between bands are smeared by 0.1 eV, and their lifetimes, which would smooth peaks and dips, are left out.", "A reflectance is a flat surface's at normal incidence, and the colour is that of its mirror reflection in daylight. They and ε are means over polarisations. The film is free-standing and has that mean ε, and the sunlight is AM1.5G. The sphere is far smaller than the wavelength, and a value for a range is a mean over photon energy.", "These are the figures of the magnetic order that is given, and can change much with that order. The plasma energy and colour can be far off if the moments are false. r²SCAN misplaces the f levels of Eu, so the transitions from or to them are unreliable.", "The lowest plasmon is taken as the first energy at which ε₁ rises through zero with an ε₂ under 2, or under 5 if that zero is sharp. The strongest peak of energy loss can lie far higher. Over 8 eV ε₁ often grazes zero, so the plasmon can be many eV wide, and another zero could have counted. Its energy hasn't been tested against measurement.", "The remaining notes are on the crystal's structure and ground state.", "r²SCAN puts Eu's filled 4f levels too high, which narrows the gap of a compound of divalent Eu or closes it, and its volume can be 5% too small.", "r²SCAN can choose the wrong magnetic order in a metal."], "caution": "The crystal's structure or ground state is in some doubt; see the notes after the results.", "values": {"unscreened_plasma_energy_of_free_electrons_eV": 3.64, "least_unscreened_plasma_energy_over_polarisations_eV": 3.11, "polarisation_of_plasmon_and_onset": "across c", "lowest_plasmon_eV": 14.72, "interband_onset_eV": null, "reflectance_percent": {"450 nm": 49, "550 nm": 51, "633 nm": 51, "650 nm": 50}, "permittivity_at_633_nm": {"ε1": 9.9, "ε2": 22}, "interband_ε2": {"0.5 eV": 30, "0.75 eV": 21, "1 eV": 25, "1.25 eV": 19, "1.5 eV": 16, "2 eV": 23, "3 eV": 21, "5 eV": 8.1}, "colour_CIELAB": {"L*": 77, "a*": 0, "b*": 1, "C*": 1}, "sunlight_absorbed_by_an_opaque_piece_percent": 48, "daylight_through_a_10_nm_film_percent": 20, "width_of_hyperbolic_range_eV": 0.0, "absorption_of_a_small_sphere_in_water_um2_per_um3": {"400 to 700 nm": 11, "700 to 1350 nm": 5.5}, "mean_interband_ε2_from_800_to_2500_nm": 21}, "structure": {"cell": {"a": 4.236, "c": 10.128}, "sites": [["Eu", "2a", 0, 0, 0], ["Zn", "4d", 0, 0.5, 0.25], ["Si", "4e", 0, 0, 0.3835]], "relaxed_in": "r²SCAN", "starting_structure": "a calculated one from the Materials Project"}, "ground_state": {"method": "r²SCAN", "program": "dft", "energy_above_hull_meV_per_atom": 0, "magnetic_order": "ferromagnetic"}, "notes_on_the_results": {"notes": ["The free electrons' plasma energy is 3.64 eV (3.9 across c and 3.1 along c). The plasmon is given for light polarised across c, where the crystal conducts best. That polarisation's ε₁ first rises through zero at 0.83 eV, but with an ε₂ of 24 that is too damped to count as a plasmon. The lowest zero that is sharp, or has little loss, is the plasmon at 14.72 eV.", "Up to 8 eV, the mean ε₂ of the transitions between bands has a local peak of 23 at 2.0 eV. For light polarised across c, the ε₂ of the transitions between bands is already over 1 at 0.3 eV, the lowest energy that is looked at, so no onset is given. A clear window, in which it stays under 1 just above the plasmon, is looked for only where the plasmon lies under 5 eV.", "At 633 nm, depending on the polarisation, it reflects 49% across c and 54% along c, a contrast of 5 points.", "The absorption of a small sphere of it in water has no strong, clear peak between 0.5 and 5 eV, but rises to 60 μm² per μm³ by 5 eV. The sphere's plasmon needs ε₁ near −3.5 and a small ε₂.", "From 0.76 eV to 0.83 eV, ε₁ is negative for one polarisation and positive for another, and that is the widest of several such stretches. But to count as hyperbolic it has to be larger in size than ε₂ in both, and no such range is 0.05 eV wide. Within that stretch it comes nearest at 0.79 eV, where ε is −2.6 + 23i across c and 2.1 + 25i along c.", "The remaining notes are on the crystal's structure and ground state.", "Learned potentials relaxed some other structures of this formula and put them higher, and DFT didn't calculate them, so one may still be lower."]}, "run_times": {"this_property": ["r²SCAN single point with independent-particle optics (5 atoms, 1,152 k-points, 40 empty bands, spin-polarised): 15 min on 4 vCPUs (AMD EPYC)."]}}